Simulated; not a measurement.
{"formula": "BaAg2SiO4", "space_group": "I222", "property": "orbital make-up of the electronic states", "method": {"name": "r²SCAN, with Löwdin's projections of the states", "program": "our DFT code", "known_error": "In our tests on 61 crystals, our DFT code and VASP agreed within 0.05 eV on a centre and 1 point on a share nine times in ten, but another choice of orbitals often changes a share by 10 to 60% of itself, and typically moves a centre by 0.1 eV, or by 0.3 for an early metal's d and 0.7 for a metal's p."}, "notes": ["Our DFT code projects the states on free atoms' orbitals, made orthogonal by Löwdin's method, and our own script averages over energy, so counts and shares are approximate.", "A shell's centre is the mean energy of the middle 80% of its filled states, over all its element's atoms, and its marks are the means around their 10% and 90% points. Its count includes its share of the bonds, so a formally empty shell has one too.", "What a shell has below the lowest energy that is counted, as in the 2s bands of N, O and F, is left out, so its count can be short.", "Energies are from the valence-band top, and states are counted down to −12 eV, or −17 for Ba 5p. A shell may have gaps between its marks, so its centre is a mean and needn't be a level. Weight in a distant band can pull a mark far out, and the centre too.", "The shares of the highest filled and the lowest empty state are means over any states that are degenerate with them. Those within 0.3 eV can differ, since a flatter band nearby can outweigh that state.", "The empty d shell of Ba is projected on for the shares, and not for the counts.", "The d shell of Ba is wide enough to take in part of the neighbours' states, so its weight in the filled states can be too high.", "These states are calculated without spin–orbit coupling, which would split Ba 5p.", "The remaining notes are on the crystal's structure and ground state.", "r²SCAN puts Cu's and Ag's filled d levels too high, so such a compound's gap is typically 0.8 to 1.5 eV too narrow, and can close."], "caution": "Some of these results are doubtful; see the notes after them.", "structure": {"cell": {"a": 5.806, "b": 5.865, "c": 6.916}, "sites": [["Ag", "4i", 0, 0, 0.2753], ["Ba", "2b", 0.5, 0, 0], ["Si", "2d", 0, 0.5, 0], ["O", "8k", 0.163, 0.3361, 0.8636]], "relaxed_in": "r²SCAN", "starting_structure": "a calculated one from the Open Quantum Materials Database"}, "values": {"filled_shells": {"Ag 4d": {"electrons_per_atom": 9.8, "centre_eV": -2.95, "lower_mark_eV": -4.7, "upper_mark_eV": -1.5}, "Ba 5p": {"electrons_per_atom": 5.9, "centre_eV": -12.33, "lower_mark_eV": -12.5, "upper_mark_eV": -11.4}, "Si 3p": {"electrons_per_atom": 0.9, "centre_eV": -5.24, "lower_mark_eV": -6.0, "upper_mark_eV": -2.3}, "O 2p": {"electrons_per_atom": 5.2, "centre_eV": -3.85, "lower_mark_eV": -6.2, "upper_mark_eV": -1.5}}, "shares_within_0.3_eV_of_the_valence_band_top_percent": {"O 2p": 55, "Ag 4d": 42, "the rest": 2}, "shares_within_0.3_eV_of_the_conduction_band_bottom_percent": {"O 2p": 6, "Ag 4d": 6, "Ba 5d": 2, "the rest": 87}, "shares_of_the_highest_filled_state_percent": {"O 2p": 57, "Ag 4d": 41, "the rest": 2}, "shares_of_the_lowest_empty_state_percent": {"Ag 4d": 6, "O 2p": 2, "Ba 5d": 2, "the rest": 90}}, "ground_state": {"method": "r²SCAN", "program": "our DFT code", "energy_above_hull_meV_per_atom": 65, "magnetic_order": "none"}, "notes_on_the_results": {"notes": ["The highest energy at which Ba 5p holds most of the states is −12.10 eV, and the next band begins 4.40 eV above that.", "The rest of the states lies in shells that aren't named, such as most elements' outer s, or in no orbital, as between the atoms. At the conduction-band bottom it is so large that the named shells are a poor description. Most metals' empty p shells aren't projected on, so their neighbours' counts and shares take in part of that weight."]}, "run_times": {"this_property": ["Our DFT code, r²SCAN single point with density of states, 2 runs (8 atoms, 6×6×6 k-mesh, 14×14×14 k-mesh for the density of states): 20 to 24 s each on 16 vCPUs (AMD EPYC).", "Of these, the runs added for the analysis of the shells (methods run: r²SCAN) used 5.3 vCPU-minutes.", "Of these, the runs added for the analysis of the band edges (methods run: r²SCAN) used 6.4 vCPU-minutes.", "A calculation may also rest on runs that weren't added for it."]}}